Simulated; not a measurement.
{"formula": "LiSc2Br6", "space_group": "C2/c", "property": "orbital make-up of the electronic states", "method": {"name": "r²SCAN+rVV10, with Löwdin's projections of the states", "program": "our DFT code", "known_error": "In our tests on 61 crystals, our DFT code and VASP agreed within 0.05 eV on a centre and 1 point on a share nine times in ten, but another choice of orbitals often changes a share by 10 to 60% of itself, and typically moves a centre by 0.1 eV, or by 0.3 for an early metal's d and 0.7 for a metal's p."}, "notes": ["Our DFT code projects the states on free atoms' orbitals, made orthogonal by Löwdin's method, and our own script averages over energy, so counts and shares are approximate.", "A shell's centre is the mean energy of the middle 80% of its filled states, over all its element's atoms, and its marks are the means around their 10% and 90% points. Its count includes its share of the bonds, so a formally empty shell has one too.", "Energies are from the valence-band top, and states are counted down to −17 eV. A shell may have gaps between its marks, so its centre is a mean and needn't be a level. Weight in a distant band can pull a mark far out, and the centre too.", "The shares of the highest filled and the lowest empty state are means over any states that are degenerate with them. Those within 0.3 eV can differ, since a flatter band nearby can outweigh that state.", "The rest of the states lies in shells that aren't named, such as most elements' outer s, or in no orbital, as between the atoms. Most metals' empty p shells aren't projected on, so their neighbours' counts and shares take in part of that weight.", "The d shell of Sc is wide enough to take in part of the neighbours' states, so its weight in the filled states can be too high.", "These states are calculated without spin–orbit coupling, which would split Br 4p.", "The remaining notes are on the crystal's structure and ground state.", "Without a U, the gap in r²SCAN+rVV10 of a compound with moments on an open d shell can be several times too narrow.", "r²SCAN+rVV10 can choose the wrong magnetic order, or give one to a crystal that really has none."], "values": {"filled_shells": {"Sc 3d": {"electrons_per_atom": 1.7, "centre_eV": null, "lower_mark_eV": null, "upper_mark_eV": 0.0}, "Br 4p": {"electrons_per_atom": 5.5, "centre_eV": -4.56, "lower_mark_eV": -5.9, "upper_mark_eV": -3.4}}, "shares_within_0.3_eV_of_the_valence_band_top_percent": {"Sc 3d": 88, "Br 4p": 9, "the rest": 4}, "shares_within_0.3_eV_of_the_conduction_band_bottom_percent": {"Sc 3d": 87, "Br 4p": 9, "the rest": 4}, "shares_of_the_highest_filled_state_percent": {"Sc 3d": 88, "Br 4p": 9, "the rest": 3}, "shares_of_the_lowest_empty_state_percent": {"Sc 3d": 85, "Br 4p": 9, "the rest": 6}}, "structure": {"cell": {"a": 13.034, "b": 11.365, "c": 6.686, "beta": 100.97}, "sites": [["Li", "4e", 0, 0.085, 0.25], ["Sc", "8f", 0.2448, 0.4016, 0.9894], ["Br", "8f", 0.117, 0.2493, 0.1125], ["Br", "8f", 0.1273, 0.0753, 0.6322], ["Br", "8f", 0.1347, 0.4207, 0.6225]], "relaxed_in": "r²SCAN+rVV10", "starting_structure": "a calculated one from the Alexandria database"}, "ground_state": {"method": "r²SCAN+rVV10", "program": "our DFT code", "energy_above_hull_meV_per_atom": 18, "magnetic_order": "antiferromagnetic"}, "notes_on_the_results": {"notes": ["Part of Sc 3d lies far down, among the s bands, which pull its lower mark down to −10.0 eV, and can pull its centre too, which comes out at −3.73 eV, so neither is given as a value."]}, "run_times": {"this_property": ["Our DFT code, r²SCAN+rVV10 single point with density of states (18 atoms, 80 k-points, 441-point k-mesh for the density of states, spin-polarised): 3.9 min on 16 vCPUs (Intel Xeon)."]}}